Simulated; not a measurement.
{"step": "CH4* → CH3* + H*", "covered_by": "CH3*, 10 in the cell, or 7.4 a nm²", "face": "Mo₃Si(110)", "about": "Part of a network of reactions for the thermal atomic layer deposition of Mo3Si on itself. The slab was cut from the crystal at rev-vdW-DF2's lattice (a = 4.891 Å), and is 6.7 Å thick, with its lowest 44% of atoms held and Si outermost. In rev-vdW-DF2 it had the lowest surface energy of 15 endings of 5 low-index faces that aren't polar, each in its smallest cell, at chemical potentials midway between those of the film's equilibria with its two neighbouring solids. In rev-vdW-DF2's tests of this slab with Cl, CO and an adatom, a finer k-mesh than the energies' moved an energy of adsorption by up to 0.008 eV (0.5%), a wider cell (where the site was the same) by 0.005 eV (0.3%), and more held layers by 0.05 eV (3.1%), where the percentages are of those energies' mean size.", "method": "Plane-wave PAW DFT in our DFT code. rev-vdW-DF2 made the structures and vibrations, from starts that learned potentials proposed, and r²SCAN+rVV10, optB88-vdW and RPBE are single points on those structures. optB88-vdW is close kin to rev-vdW-DF2, so their agreement shows little. RPBE has no dispersion, so it binds large fragments too weakly, to the slab and to each other. A star marks what is adsorbed. Energies are electronic, with no zero-point energy unless they say so. PET-MAD ran with D3 dispersion. The slab is Mo48Si24, with its lowest 32 atoms held, in a cell of 1.35 nm² by 25 Å, with a dipole correction. Its k-mesh is 2×2 shifted for structures and 3×3 shifted for energies, which are extrapolated from a Gaussian smearing of 0.2 eV. Each energy had a search for lower electronic states. rev-vdW-DF2's also tested for a magnet, and the other methods have spin only where it found one. In a bond or a structure the slab's atoms are marked (s) and the layer's (l), and z is from the slab's highest atom under the layer alone. Atoms count as bonded within 1.22 times the sum of their covalent radii plus 0.1 Å, and hollows of different stacking aren't told apart. Wavenumbers are with the slab held still, so by the reduced mass the stretch of a bond to one of its atoms is too low, by up to about half where that atom is much the lighter. The layer is held still too, so the stretch of a heavy atom's bond to one of its light atoms can be several times too low. The layer's copies are spectators, and whatever the equation names is added to them. Every structure has that same count, which stay whole on the slab but are arranged anew, and its energy is taken against the layer alone, as its own search arranged it, which needn't be the lowest way. What is added can squeeze the spectators into the rest of a small cell, which can cost more than on a wide face at this coverage. Only a metal atom that is added, bare or in a complex, may bond to spectators, and not if one of its ligands is their like. Any other bond to one counts as another species, and so as another step. Whether such a layer would form, or last at a process's temperature, isn't tested here. Each reactant and product is at its lowest found, in a cell of its own with the whole layer.", "the_layer_alone_in_rev-vdW-DF2": {"copies_by_their_bonds": {"C to 1 Si": 8, "C to 1 Mo": 2}}, "search": "The learned potential PET-MAD began 18 scans and 40 guesses with the bonds half made, tried tops in 64 further arrangements of the spectators, and refined the lowest. DFT tried 3 of its lowest paths, and a lower one may exist. Moves between sites, of the spectators too, are taken to be faster than the step.", "known_errors": ["Against 15 barriers of small molecules on Ru, Rh, Ir and NiAl, derived from measurements (three are those of functionals that match molecular beams, one of them RPBE), the mean absolute error was 0.41 eV (46% of the mean size) in rev-vdW-DF2, 0.50 (55%) in r²SCAN+rVV10, 0.35 (39%) in optB88-vdW and 0.16 (18%) in RPBE. On average rev-vdW-DF2 put the 7 from the gas 0.56 eV (77%) too low, the 5 splittings on the surface 0.29 eV (31%) too low and the 3 recombinations 0.28 eV (22%) too high. In rev-vdW-DF2, 29 differences between them of over 0.2 eV (0.87 on average) were 58% off, and 86% had the right sign. So rev-vdW-DF2 missed our pass mark (0.2 eV and 25%, with differences under 50% off and 85% right in sign). RPBE met it. Trends between faces are barely tested. No measured case had a halogen, a precursor or a large ligand, or was on Mo or a silicide.", "That check is of clean faces. Among spectators only two values were checked, water's binding among O on Ru and CO's barrier to burning among O on Rh (with 0.44 of a layer, against the measured 0.5), and the mean absolute error was 0.18 eV (20% of the mean size) in rev-vdW-DF2, 0.33 (37%) in r²SCAN+rVV10, 0.18 (21%) in optB88-vdW and 0.27 (30%) in RPBE. These are too few for a pass.", "A lower arrangement may exist. A fragment that is no step's reactant has seldom had such a start.", "Of 161 random states and tops on covered faces, a search twice as long from another seed found one lower by over 0.1 eV for 29 (18%), by 1.12 eV at most, and only a higher one for 25. It found one for 1 of the 2 that had none.", "In 14 random cases with no spin in the narrower cells, VASP's r²SCAN+rVV10 gave the saddles' heights over their two ends within 0.008 eV of this program's on average (1.0% of their mean size), and 0.04 eV at worst."], "outcome": "The top is a saddle that was converged on DFT's forces, with a negative curvature along its mode. DFT relaxations from its two sides gave the structures before and after it. Those could stop at 0.05 eV/Å, so either may be a shelf and no true minimum.", "top_above_the_reactants_eV": {"covered": {"rev-vdW-DF2": 1.28, "r²SCAN+rVV10": 1.22, "optB88-vdW": 1.37, "RPBE": 2.06, "range": "0.84 eV, 57% of their mean size (0.15 eV without RPBE)"}, "clean": {"rev-vdW-DF2": 1.05, "r²SCAN+rVV10": 1.12, "optB88-vdW": 1.11, "RPBE": 1.31}}, "top_above_the_free_molecule_eV": {"covered": {"rev-vdW-DF2": 1.16, "r²SCAN+rVV10": 1.09, "optB88-vdW": 1.2, "RPBE": 2.11, "range": "1.02 eV, 73% of their mean size (0.11 eV without RPBE)", "signs": "agree"}, "clean": {"rev-vdW-DF2": 0.91, "r²SCAN+rVV10": 0.95, "optB88-vdW": 0.93, "RPBE": 1.39}}, "top_above_the_products_eV": {"covered": {"rev-vdW-DF2": 0.5, "r²SCAN+rVV10": 0.49, "optB88-vdW": 0.51, "RPBE": 0.48, "range": "0.03 eV, 6% of their mean size (0.02 eV without RPBE)"}, "clean": {"rev-vdW-DF2": 0.83, "r²SCAN+rVV10": 0.91, "optB88-vdW": 0.81, "RPBE": 0.85}}, "reaction_energy_eV": {"covered": {"rev-vdW-DF2": 0.78, "r²SCAN+rVV10": 0.72, "optB88-vdW": 0.86, "RPBE": 1.58, "range": "0.86 eV, 87% of their mean size (0.14 eV without RPBE)", "signs": "agree"}, "clean": {"rev-vdW-DF2": 0.22, "r²SCAN+rVV10": 0.21, "optB88-vdW": 0.3, "RPBE": 0.45}}, "rise_of_the_top_from_the_clean_face_eV": {"rev-vdW-DF2": 0.25, "r²SCAN+rVV10": 0.14, "optB88-vdW": 0.27, "RPBE": 0.72, "range": "0.58 eV, 168% of their mean size (0.13 eV without RPBE)", "signs": "agree"}, "rates": {"about": "By transition-state theory, at kT/h over the highest in free energy of the top and the two sides, with no tunnelling, diffusion or count of equivalent paths. Where two fragments meet, a constant is per site, and is to be multiplied by both coverages. The adsorbate's atoms vibrate harmonically on a rigid slab, with imaginary modes and those under 50 cm⁻¹ raised to that, which understates the entropy of what is loosely bound. They leave out the layer's own vibrations and the entropy of its arrangements.", "°C": [200, 300, 400], "forward": {"rev-vdW-DF2_zero_point_change_to_the_top_eV": -0.08, "rev-vdW-DF2_prefactor_over_the_top_at_300_°C_per_s": "4.9e+09", "log10_rate_constant_per_s": {"rev-vdW-DF2": [-3.0, -0.8, 0.7], "r²SCAN+rVV10": [-2.3, -0.3, 1.2], "optB88-vdW": [-3.9, -1.6, 0.1], "RPBE": [-11.3, -7.7, -5.1], "range": [9.0, 7.4, 6.3], "range_without_RPBE": [1.6, 1.3, 1.1]}}, "backward": {"rev-vdW-DF2_zero_point_change_to_the_top_eV": -0.03, "rev-vdW-DF2_prefactor_over_the_top_at_300_°C_per_s": "1.8e+13", "log10_rate_constant_per_s": {"rev-vdW-DF2": [8.2, 9.2, 9.8], "r²SCAN+rVV10": [8.3, 9.2, 9.9], "optB88-vdW": [8.1, 9.1, 9.8], "RPBE": [8.4, 9.3, 10.0], "range": [0.3, 0.2, 0.2], "range_without_RPBE": [0.2, 0.1, 0.1]}}, "from_the_gas": {"about": "Of an ideal gas that is trapped at every collision, and then either leaves or takes this step, on 15 sites a nm². It assumes a free way to where the path begins, which may be a ready hole in the layer, so the real chance may be orders of magnitude lower.", "collisions_per_site_and_s_at_10_Pa": [20000.0, 18000.0, 17000.0], "log10_chance_per_collision_if_the_way_in_is_free": {"rev-vdW-DF2": [-14.6, -12.5, -10.9], "r²SCAN+rVV10": [-13.8, -11.8, -10.4], "optB88-vdW": [-15.0, -12.8, -11.2], "RPBE": [-24.7, -20.8, -18.0], "range": [10.9, 9.0, 7.6], "range_without_RPBE": [1.2, 1.0, 0.8]}}}, "in_rev-vdW-DF2": {"apart": {"CH4*": "it lies clear of the slab", "CH3*": "C to 1 Mo", "H*": "H to 3 Mo"}, "along_the_path": {"before": {"eV_against_the_top_on_the_structures_mesh": -0.93, "parting_C1–H3_Å": 1.1, "bonded": "it lies clear of the slab"}, "top": {"eV_against_the_top_on_the_structures_mesh": 0.0, "parting_C1–H3_Å": 1.61, "bonded": "C to 1 Mo; H to 1 Mo and 1 Si"}, "after": {"eV_against_the_top_on_the_structures_mesh": -0.07, "parting_C1–H3_Å": 2.0, "bonded": "C to 1 Mo; H to 1 Mo and 1 Si"}}, "at_the_top": {"bonds_to_the_slab_Å": {"C1–Mo(s)": [2.37], "H3–Mo(s)": [1.75], "H3–Si(s)": [1.79]}, "own_bonds_Å": {"C1–H2": 1.09, "C1–H4": 1.1, "C1–H5": 1.09}, "bader_charge_e": -0.51, "bader_charges_e": {"C1": -0.27, "H2": 0.01, "H3": -0.27, "H4": -0.0, "H5": 0.02}, "work_function_eV": {"the_layer_alone": 4.2, "with_it": 4.1}, "wavenumbers_cm-1": "619i 212 241 305 374 428 731 878 1170 1406 1425 1836 2943 3029 3084", "to_the_nearest_spectators_Å": ["H4–H(l) 1.98", "H2–H(l) 2.02", "H2–H(l) 2.16"], "structure_Å": "C1 0.00 0.00 1.81; H2 0.21 -1.05 2.03; H3 -0.98 0.83 0.85; H4 -0.78 0.32 2.52; H5 0.89 0.61 2.01; Mo(s) -0.24 0.08 -0.54; Si(s) -1.90 2.03 -0.12; H(l) -2.54 -0.42 1.98; H(l) -1.40 -2.17 2.50; H(l) 2.16 -1.97 2.16"}}, "run_times": ["a search for a fragment's layers with the learned potential PET-MAD (168 atoms): 8,028 s on 16 vCPUs (AMD EPYC).", "anneals by molecular dynamics, and relaxations with a learned potential, and not DFT (112 atoms): 88 s on one shared H100.", "relaxations with a learned potential, and not DFT (112 atoms): 1 s on one shared H100.", "rev-vdW-DF2 relaxation of a slab in our DFT code, 5 runs (112 atoms): 105 to 276 s each on 16 vCPUs (AMD EPYC).", "rev-vdW-DF2 single point on a slab in our DFT code, with a search for lower electronic states, 4 runs (112 to 117 atoms): 89 to 452 s each on 16 vCPUs (AMD EPYC, Intel Xeon).", "a search for a fragment's poses with the learned potential PET-MAD (77 atoms): 141 s on 16 vCPUs (AMD EPYC).", "a search for a step's saddles with the learned potential PET-MAD, 2 runs (77 to 117 atoms): 1,054 to 2,499 s each on 16 vCPUs (AMD EPYC, Intel Xeon).", "a search for a fragment's poses among spectators with the learned potential PET-MAD (117 atoms): 576 s on 16 vCPUs (Intel Xeon).", "rev-vdW-DF2 search for a saddle and its ends in our DFT code, with the learned potential PET-MAD choosing the steps (117 atoms): 1,082 s on 16 vCPUs (Intel Xeon).", "r²SCAN+rVV10 single point on a slab in our DFT code, with a search for lower electronic states, 2 runs (112 to 117 atoms): 161 to 165 s each on 16 vCPUs (AMD EPYC).", "optB88-vdW single point on a slab in our DFT code, with a search for lower electronic states, 2 runs (112 to 117 atoms): 75 to 116 s each on 16 vCPUs (AMD EPYC, Intel Xeon).", "RPBE single point on a slab in our DFT code, with a search for lower electronic states, 2 runs (112 to 117 atoms): 75 to 93 s each on 16 vCPUs (AMD EPYC, Intel Xeon).", "rev-vdW-DF2 force constants of an adsorbate by finite differences in our DFT code (117 atoms): 613 s on 16 vCPUs (Intel Xeon)."]}